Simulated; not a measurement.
{"formula": "TiTeO3F2", "space_group": "P2_1/m", "property": "refractive index and optical absorption", "method": {"name": "r²SCAN+rVV10 by independent particles, moved to HSE06's gap, without excitons, local fields, phonons or spin–orbit coupling", "program": "dft", "known_error": "In our tests on 54 crystals with direct gaps over 1.2 eV, it missed the refractive index measured below the gap by 3% on average, while Abbe numbers were about a quarter too high, and absorption near the edge was often only half the measured."}, "notes": ["Local fields would lower the index and the absorption most for light polarised perpendicular to its chains. If p, d or f levels of Te form a band edge, spin–orbit coupling mixes them, which can brighten a weak or forbidden transition, though not one that parity forbids, and can shrink the spread between polarisations.", "The onsets share the error of HSE06's gap. In our tests on 35 oxides of early transition metals to which it gave over 4 eV, HSE06's gap was always wider than the measured one, mostly an edge of absorption, by 1.0 eV on average.", "Coordinates of k are in the reciprocal axes of the conventional cell.", "The remaining notes are on the crystal's structure and ground state.", "In a wide-gap oxide of Ti, V, Nb, Ta, Mo or W, the gap in r²SCAN+rVV10 is typically 0 to 15% below the measured edge of absorption, by our tests."], "caution": "The crystal's structure or ground state is in some doubt; see the notes after the results.", "values": {"refractive_index_at_long_wavelengths": 2.0, "electronic_permittivity": 4.0, "refractive_index_at_589_nm": 2.06, "refractive_index_at_589_nm_by_polarisation": {"perpendicular to the ab plane": 1.92, "along a": 2.1, "along b": 2.16}, "birefringence_at_long_wavelengths": 0.209, "birefringence_at_589_nm": 0.234, "abbe_number": 23, "onset_of_direct_absorption_at_1_per_μm_eV": 4.49, "onset_above_band_gap_eV": 0.07, "onset_of_direct_absorption_at_10_per_μm_eV": 4.58, "direct_absorption_at_589_nm_per_μm": 0, "efficiency_of_an_ideal_solar_cell_0.5_μm_thick_by_direct_absorption_percent": 0.0}, "structure": {"cell": {"a": 6.505, "b": 7.378, "c": 8.6, "beta": 111.72}, "sites": [["Ti", "4f", 0.1169, 0.0115, 0.2442], ["Te", "2e", 0.3661, 0.25, 0.7663], ["Te", "2e", 0.5958, 0.25, 0.2319], ["O", "2e", 0.057, 0.25, 0.2542], ["O", "2e", 0.5528, 0.25, 0.998], ["O", "4f", 0.1782, 0.0609, 0.7775], ["O", "4f", 0.3983, 0.0593, 0.221], ["F", "2a", 0, 0, 0], ["F", "2e", 0.8114, 0.25, 0.7774], ["F", "4f", 0.2388, 0.5268, 0.4698]], "relaxed_in": "r²SCAN+rVV10", "starting_structure": "a calculated one from the Materials Project"}, "ground_state": {"method": "r²SCAN+rVV10", "program": "dft", "energy_above_hull_meV_per_atom": 0, "magnetic_order": "none"}, "notes_on_the_results": {"notes": ["Every transition is moved up by 1.08 eV, which makes the least direct gap 4.44 eV, as in HSE06. That is also its band gap, to within 0.02 eV.", "The transition across r²SCAN+rVV10's least direct gap, at a point near k = (0.29, 0, −0.6), is forbidden or nearly so: its Kane energy 2|p|²/m is under 0.01 eV. The first transition at that point whose mean Kane energy is 1 eV or more lies 0.59 eV higher.", "Some polarisation reaches 1 per μm at 4.46 eV, and at 4.61 eV all of them do, a spread of 0.15 eV. The first polarisation lies along b and the last at 10° from c, 90° apart.", "Up to 11 eV, the mean ε₂, smoothed by 0.1 eV, has peaks of 5.1 at 5.1 eV, 4.9 at 5.8 eV and 5.0 at 7.6 eV.", "The remaining notes are on the crystal's structure and ground state.", "The crystal's relaxation moved far from the starting structure.", "The crystal's relaxation began in space group P2_1/c with 56 atoms in the primitive cell, and ended within 0.03 Å of the higher symmetry of space group P2_1/m."]}, "run_times": {"this_property": ["HSE06 single point with band energies (28 atoms, 20 k-points, bands at 9 k-points): 20 s on 16 vCPUs (AMD EPYC).", "r²SCAN+rVV10 single point with independent-particle optics (28 atoms, 48 k-points, 24-point k-mesh for the optics, 223 bands, k·p interpolation between the k-points): 41 s on 16 vCPUs (AMD EPYC).", "r²SCAN+rVV10 single point with independent-particle optics (28 atoms, 48 k-points, 1 k-point for the optics, 64 empty bands): 21 s on 16 vCPUs (AMD EPYC).", "Together these used 22 vCPU-minutes."]}}